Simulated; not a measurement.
{"formula": "Hf5Zr2Co2Pd", "space_group": "P4/mbm", "property": "magnetic ground state among collinear orders", "method": {"name": "r²SCAN", "program": "dft", "known_error": "On metals of V to Ni other than oxides and halides in our tests, it told rightly whether a magnet has a net moment or is an antiferromagnet in 82 of 96, made strong magnets' net moments 14% too large on average, and gave moments to 13 of 22 that have no magnetic order. Its competing phases and elements may have used any of our builds. Put on one zero, their energies agreed within 0.13 meV per atom in nine of ten, but about one magnetic run in fifty ended in another state."}, "notes": ["The values leave out spin–orbit coupling.", "r²SCAN puts the magnetic metals Cr, Fe and Co too low in energy beside many of their compounds, so one that has been made can seem unstable, most of all where that element is among its competing phases."], "structure": {"cell": {"a": 10.882, "c": 3.249}, "sites": [["Hf", "2c", 0, 0.5, 0.5], ["Hf", "8j", 0.06, 0.2073, 0.5], ["Zr", "4g", 0.178, 0.678, 0], ["Co", "4g", 0.3704, 0.8704, 0], ["Pd", "2a", 0, 0, 0]], "relaxed_in": "r²SCAN", "starting_structure": "a calculated one from the Alexandria database"}, "values": {"magnetic_order": "none", "kind_of_order_is_decided_in_this_method": true, "net_moment_μB_per_formula_unit": 0.0}, "ground_state": {"method": "r²SCAN", "program": "dft", "energy_above_hull_meV_per_atom": 38}, "notes_on_the_results": {"notes": ["No lower state came from starting with parallel or opposed spins."]}}